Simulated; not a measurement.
{"formula": "Gd3CuSnS7", "space_group": "P6_3", "property": "magnetic ordering temperature, exchange couplings and magnons", "method": {"name": "r²SCAN fit to collinear orders' energies, with a classical Monte Carlo", "program": "The DFT code and UppASD 6.0.2", "known_error": "Our tests had too few crystals with such spins to give its error."}, "notes": ["These values belong to the calculated collinear order, which may well not be the real one, and another order would have others.", "The couplings are from the energies of collinear orders, with the relaxed crystal held. 22 runs were made, in cells of up to 48 atoms. The k-meshes have 12 to 36 points.", "The model leaves out anisotropy, which can hold a collinear order against a small gain.", "The Curie–Weiss temperature is much rougher than an ordering temperature, and can have the wrong sign where couplings compete.", "A coupling's neighbours are the number of such pairs that an atom of its first site has, on average.", "With the same couplings, quantum spins S would have mean-field and Curie–Weiss temperatures (S + 1)/S times as large as these classical ones.", "The model leaves out the spins' dipolar energy, which matters where they order at a few kelvin.", "The values leave out spin–orbit coupling.", "The remaining notes are on the crystal's structure and ground state.", "The gap in r²SCAN is typically 20 to 30% too narrow, by our tests.", "r²SCAN can choose the wrong magnetic order, or give one to a crystal that really has none."], "caution": "Some of these results are doubtful; see the notes after them.", "structure": {"cell": {"a": 9.825, "c": 6.261}, "sites": [["Gd", "6c", 0.151, 0.3601, 0], ["Cu", "2a", 0, 0, 0.1086], ["Sn", "2b", "1/3", "2/3", 0.4331], ["S", "2b", "1/3", "2/3", 0.8132], ["S", "6c", 0.0836, 0.5622, 0.2573], ["S", "6c", 0.1133, 0.2588, 0.5777]], "relaxed_in": "r²SCAN", "starting_structure": "a calculated one from the Materials Project"}, "values": {"curie_temperature_K": null, "mean_field_temperature_K": null, "curie_weiss_temperature_K": -2.1, "model_keeps_the_order": false, "magnon_bandwidth_meV": null, "mean_spins_with_what_they_induce_μB": {"Gd": 7.0}, "chief_couplings": [{"pair": "Gd–Gd", "distance_Å": 4.39, "neighbours": 2, "spins": "67% opposed", "J_meV": 0.07}, {"pair": "Gd–Gd", "distance_Å": 4.39, "neighbours": 2, "spins": "67% opposed", "J_meV": -0.04}, {"pair": "Gd–Gd", "distance_Å": 4.55, "neighbours": 2, "spins": "67% opposed", "J_meV": 0.13}, {"pair": "Gd–Gd", "distance_Å": 5.33, "neighbours": 2, "spins": "67% opposed", "J_meV": -0.43}, {"pair": "Gd–Gd", "distance_Å": 5.86, "neighbours": 2, "spins": "parallel", "J_meV": -0.06}, {"pair": "Gd–Gd", "distance_Å": 6.26, "neighbours": 2, "spins": "parallel", "J_meV": -0.01}, {"pair": "Gd–Gd", "distance_Å": 6.75, "neighbours": 2, "spins": "parallel", "J_meV": 0.08}, {"pair": "Gd–Gd", "distance_Å": 6.9, "neighbours": 2, "spins": "parallel", "J_meV": 0.04}, {"pair": "Gd–Gd", "distance_Å": 7.74, "neighbours": 2, "spins": "67% opposed", "J_meV": -0.03}, {"pair": "Gd–Gd", "distance_Å": 7.8, "neighbours": 2, "spins": "67% opposed", "J_meV": -0.01}, {"pair": "Gd–Gd", "distance_Å": 7.8, "neighbours": 2, "spins": "67% opposed", "J_meV": 0.0}, {"pair": "Gd–Gd", "distance_Å": 8.15, "neighbours": 2, "spins": "67% opposed", "J_meV": -0.01}]}, "ground_state": {"method": "r²SCAN", "program": "dft", "energy_above_hull_meV_per_atom": 0, "magnetic_order": "ferrimagnetic", "kind_of_order_is_decided_in_this_method": false}, "notes_on_the_results": {"notes": ["They are fitted to E = −Σ J e·e over pairs of unit vectors, so a positive J favours parallel spins. There are 15 couplings, out to 8.2 Å, which take in those of longer bonds. Of the couplings, 3 are too small to tell from none, and taken as none. The fit has no separate term for 2 bonds within that reach, the shortest at 7.74 Å, so their couplings are either missing or taken in by others. The fit misses the energies by 0.00 meV per spin, where those energies span 0.78 meV per spin. One of the orders lies 0.15 meV per spin below the calculated order.", "All of one atom's couplings add up to: Gd +0.32 meV. In such a sum each counts as positive where it favours this order. In the model, parallel spins lie 0.44 meV per spin above this order, with the structure held.", "Cooled in UppASD, the model ends in a spiral or canted state, 0.24 meV per spin below this order. That gain is 60.2% of the cooled state's energy. In that state the Gd–Gd pairs at 4.55 Å that are opposed in this order have a mean cosine of +0.83, and the Gd–Gd pairs at 5.33 Å that are parallel in this order have a mean cosine of −0.50.", "In a classical Monte Carlo (UppASD) the cooled state orders at 0.82 K, against 3.2 K in mean field. Since that state isn't the collinear order that was calculated, neither of its temperatures is given as a value. In a ferrimagnet the Curie–Weiss temperature describes only the susceptibility far above the transition, and says little about the transition itself.", "The remaining notes are on the crystal's structure and ground state.", "The magnetic order is undecided, since the lowest states are too close to rank with confidence."]}, "run_times": {"this_property": ["r²SCAN single point, 21 runs (spin-polarised): from 21 s (24 atoms, 36 k-points) to 60 s (48 atoms, 18 k-points) on 16 vCPUs, summing to 14 min.", "r²SCAN single point (24 atoms, 36 k-points, spin-polarised): 37 s on 4 vCPUs (AMD EPYC).", "UppASD, classical Heisenberg Monte Carlo temperature scan with the model's ground state (6 spins and 72 couplings per cell, supercells of some thousands of spins): 55 s on 16 vCPUs (AMD EPYC).", "Together these used 4.0 vCPU-hours."]}}